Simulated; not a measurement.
{"property": "hyperfine couplings of a paramagnetic defect, as ESR and ENDOR would see them", "host": "bixbyite In₂O₃", "formula": "In2O3", "defect": "S on a site of O", "symbol": "S_O", "charge": 3, "spin_S": "1/2", "method": "Every coupling is calculated by DFT, and not measured, in the plane-wave PAW program VASP 6.6.1 (a patched build), with the tensors as in Szász, Hornos, Marsman and Gali (Phys. Rev. B 88, 075202). Each is under its method's name: the screened hybrid HSE06; DD-PBE0, an unscreened hybrid with a share of 1/ε∞ = 0.232 of exact exchange (with ε∞ from r²SCAN in our DFT code); the meta-GGA r²SCAN; or the GGA PBEsol. With less exact exchange a trapped carrier tends to spread further. The cell has 160 sites, on r²SCAN's lattice from our DFT code, with the Γ point alone, a cutoff of 400 eV and the PAW files In_d, O and S_GW. The starting structure and the spin came from an earlier search over sites, shapes and spins, in r²SCAN and HSE06 in our DFT code. HSE06 relaxed it at that spin, aiming at forces under 0.05 eV/Å. Each method was then made self-consistent at that one structure and spin, from HSE06's orbitals. The contact term includes VASP's perturbative term for the core's polarisation at O, which VASP finds with a GGA's potential in every method. It leaves out the frozen core's polarisation at In and S. The calculation is scalar-relativistic, with no spin–orbit coupling, and so has no g shift and no orbital term. It has no vibrations either. Nuclear spins, moments and abundances are from EasySpin's table, after Stone (IAEA INDC(NDS)-0658 and 0650).", "lab_check": "For nuclei other than transition-metal guests' own, the method passed its check against 73 measured couplings of 45 centres: HSE06's median error in a coupling's size was 7%, with 65 within 30%. DD-PBE0's was 7%, r²SCAN's 10% and PBEsol's 19%. HSE06's median error in 16 measured quadrupole couplings' sizes was 8%, and 58 of 71 centres had the point group of their source's model. Signs weren't checked, and many of the measured values were read from abstracts or from others' tables. Another 8 measured centres have no finished calculation.", "known_error": "In tests in HSE06 on a few centres, the largest coupling of the atom with the most spin changed by up to 7% in a cell twice as large (5 centres, in SiC, AlN, Si₃N₄ and HfO₂), by up to 3% with a higher cutoff and finer grids (9 centres), and by under 1% when relaxed further (10). In the first two of those tests, weaker couplings changed by up to 11% and 6%. All of those were at the Γ point. For five more centres in smaller cells of InGaZnO₄, In₂O₃ and ZnO, three of them at a mean-value point, the higher cutoff and finer grids changed none by over 4%. In narrower gaps the spin reaches further, and the errors are larger: for Se⁺ in Si, in PBEsol, 512 sites on a mesh changed the nearest Si's coupling by about 20%, and a weaker one by over a factor of two. Each PAW file was tested on a few small radicals or free ions, against all-electron X2C in PySCF in the same functional, with the coupling's operator by our own code. Each isotope below has VASP's error in a for the worst test with s-like spin, and for the worst with pure p or d spin, whose a comes from polarisation alone, where there was such a test. Those errors are percentages of the all-electron HSE06 value, and a positive one lies on the side away from zero. With p or d spin, much of r²SCAN's and PBEsol's difference from HSE06 in a is this error in the core's treatment, so b and the atoms' spins compare the functionals more fairly. The field gradients weren't tested in that way. Quadrupole couplings of B, Zn, Ga, Ge and In may be somewhat off. Searching 61 defects again, with three times the random moves, found a lower state at 7 of their 183 stable charges (4%).", "definitions": "Couplings are for H = S·A·I, with the state's whole spin S, and include the sign of the isotope's magnetic moment. The isotropic part a is the contact term. The axial part b is half of the dipolar principal value of largest size, so an axial tensor has a + 2b along its axis and a − b across it. At g = 2, 28.0 MHz splits a line by 1 mT. Vzz is the electric field gradient's principal value of largest size, and η is |Vxx − Vyy|/|Vzz|. In the methods other than HSE06, b and Vzz are from the principal values whose axes lie nearest to HSE06's. An atom's spin is the net spin, in electrons, of all the space that is nearer to it than to any other atom, so a vacancy's is shared among its neighbours. The parts by angular momentum are those within its PAW sphere, which misses much of a diffuse orbital and can take in some of a neighbour's. Places are in Å from the defect's middle. They and the axes are in the Cartesian frame of the primitive cell below. A small v is a vacancy.", "notes": ["In the search this charge was never the lowest, at any Fermi level in the gap, so it would be seen only out of equilibrium, as after light or irradiation."], "structure_in_HSE06": {"in_words": "One S lies 0.86 Å from a 4-fold site of O, with 1 O at 1.59 Å and 3 In at 2.51 to 2.63 Å. Of the host's other atoms, these have drawn apart: O–In from 2.23 to 2.96 Å.", "atoms_as_element_x_y_z_spin": ["S 0.00 0.00 0.00 0.45", "O 0.05 1.12 -1.12 0.23", "In 2.41 0.50 -0.49 0.02", "In -1.22 0.56 2.24 0.00", "In -1.29 -2.28 -0.27 0.00", "O -2.40 -0.88 1.08 0.13", "O -2.13 -0.95 -1.70 0.02", "O -2.13 1.93 0.77 0.01"]}, "spin_on_all_atoms_by_element": {"HSE06": {"In": 0.01, "O": 0.54, "S": 0.45}, "DD-PBE0": {"In": 0.01, "O": 0.54, "S": 0.45}, "r²SCAN": {"In": 0.01, "O": 0.6, "S": 0.39}, "PBEsol": {"In": 0.03, "O": 0.62, "S": 0.36}}, "isotopes": {"³³S": {"I": "3/2", "γ/2π_MHz/T": 3.272, "Q_barn": -0.0678, "natural_abundance_percent": 0.76, "tests_on_radicals": {"with s-like spin": {"all_electron_a_in_HSE06_MHz": 230, "VASP's_error_percent": {"HSE06": 1, "r²SCAN": -3, "PBEsol": 3}}, "with pure p spin": {"all_electron_a_in_HSE06_MHz": 34.3, "VASP's_error_percent": {"HSE06": -1, "r²SCAN": -18, "PBEsol": 18}}, "VASP's_error_in_b_in_HSE06_percent": 0}}, "¹¹⁵In": {"I": "9/2", "γ/2π_MHz/T": 9.386, "Q_barn": 0.77, "natural_abundance_percent": 95.71, "tests_on_radicals": {"with s-like spin": {"all_electron_a_in_HSE06_MHz": 3007, "VASP's_error_percent": {"HSE06": -3, "r²SCAN": 0, "PBEsol": 1}}, "with pure p spin": {"all_electron_a_in_HSE06_MHz": -489, "VASP's_error_percent": {"HSE06": -3, "r²SCAN": 2, "PBEsol": -2}}, "VASP's_error_in_b_in_HSE06_percent": 0}}, "¹⁷O": {"I": "5/2", "γ/2π_MHz/T": -5.774, "Q_barn": -0.0256, "natural_abundance_percent": 0.038, "tests_on_radicals": {"with s-like spin": {"all_electron_a_in_HSE06_MHz": -275, "VASP's_error_percent": {"HSE06": 3, "r²SCAN": 15, "PBEsol": 6}}, "with pure p spin": {"all_electron_a_in_HSE06_MHz": -58.8, "VASP's_error_percent": {"HSE06": 5, "r²SCAN": 69, "PBEsol": 19}}, "VASP's_error_in_b_in_HSE06_percent": 2}}}, "about_the_shells": "No symmetry was imposed on the runs. The approximate point group has those of the crystal's operations that keep the nearby atoms within 0.07 Å (0.2 Å in a flexible network, if its bonds match), and the main spins and their couplings within 15%, in HSE06 or on a mesh if one was run. Spins and tensors are averaged over it, since the supercell and its k-point often have less symmetry than the defect. Where they split like nuclei by more than that, the group found is too low. A shell is the nuclei of one element that lie about as far from the defect's middle and whose principal values match within about 5% of the largest, by symmetry or by chance. Its values are their mean, and its place, neighbours and axis are those of one of them. Only the defect's own atoms, those with the most spin and the most strongly coupled are given, and none that lies nearly as close to the defect's image in the next cell. The values are for one frozen structure, whose spin can be gathered on fewer atoms than ESR finds. A real centre that hops or tunnels between like distortions shows their average, and one on another of the host's sites may differ.", "approximate_point_group": "C1", "shells": [{"nucleus": "³³S", "count": 1, "role": "the defect's own and the one with the most spin in HSE06", "place_Å": "0.00 0.00 0.00", "neighbours": "1 O at 1.59 Å and 3 In at 2.51 to 2.63 Å", "spin_on_each_atom": {"HSE06": 0.451, "DD-PBE0": 0.45, "r²SCAN": 0.391, "PBEsol": 0.357}, "spin_in_its_sphere_in_HSE06": {"s": 0.012, "p": 0.302, "d": 0.003}, "isotropic_a_MHz": {"HSE06": 23.5, "DD-PBE0": 21.4, "r²SCAN": 46.3, "PBEsol": 23.0}, "axial_b_MHz": {"HSE06": 52.7, "DD-PBE0": 52.5, "r²SCAN": 45.3, "PBEsol": 40.8}, "principal_values_in_HSE06_MHz": [129, -31.2, -27.2], "axis_of_b_in_HSE06": "1.00 0.07 0.02", "quadrupole_coupling_eQVzz/h_MHz": {"HSE06": 45.8, "DD-PBE0": 45.7, "r²SCAN": 41.5, "PBEsol": 39.7}, "η_in_HSE06": 0.65}, {"nucleus": "¹¹⁵In", "count": 1, "place_Å": "2.41 0.50 -0.49", "from_the_nearest_atom_with_the_most_spin_Å": 2.51, "neighbours": "4 O at 2.04 to 2.11 Å and 1 S at 2.51 Å", "spin_on_each_atom": {"HSE06": 0.021, "DD-PBE0": 0.022, "r²SCAN": 0.019, "PBEsol": 0.022}, "spin_in_its_sphere_in_HSE06": {"s": -0.004, "p": 0.004, "d": 0.011}, "isotropic_a_MHz": {"HSE06": -99.4, "DD-PBE0": -96.9, "r²SCAN": -87.3, "PBEsol": -25.2}, "axial_b_MHz": {"HSE06": 14.6, "DD-PBE0": 14.7, "r²SCAN": 12.6, "PBEsol": 13.0}, "principal_values_in_HSE06_MHz": [-115, -113, -70.1], "axis_of_b_in_HSE06": "0.93 0.26 -0.25", "quadrupole_coupling_eQVzz/h_MHz": {"HSE06": 499, "DD-PBE0": 498, "r²SCAN": 467, "PBEsol": 466}, "η_in_HSE06": 0.24}, {"nucleus": "¹⁷O", "count": 1, "place_Å": "0.05 1.12 -1.12", "from_the_nearest_atom_with_the_most_spin_Å": 1.59, "neighbours": "1 S at 1.59 Å and 2 In at 2.42 to 2.44 Å", "spin_on_each_atom": {"HSE06": 0.232, "DD-PBE0": 0.232, "r²SCAN": 0.204, "PBEsol": 0.192}, "spin_in_its_sphere_in_HSE06": {"s": 0.004, "p": 0.205}, "isotropic_a_MHz": {"HSE06": -22.0, "DD-PBE0": -20.7, "r²SCAN": -28.0, "PBEsol": -8.76}, "core's_part_of_a_in_HSE06_MHz": 35.8, "axial_b_MHz": {"HSE06": -41.8, "DD-PBE0": -41.6, "r²SCAN": -35.7, "PBEsol": -32.7}, "principal_values_in_HSE06_MHz": [-106, 20.1, 19.4], "axis_of_b_in_HSE06": "1.00 0.02 0.07", "quadrupole_coupling_eQVzz/h_MHz": {"HSE06": -9.07, "DD-PBE0": -9.06, "r²SCAN": -9.28, "PBEsol": -8.69}, "η_in_HSE06": 0.79}, {"nucleus": "¹¹⁵In", "count": 1, "place_Å": "-1.29 -2.28 -0.27", "from_the_nearest_atom_with_the_most_spin_Å": 2.63, "neighbours": "5 O at 2.07 to 2.25 Å and 1 S at 2.63 Å", "spin_on_each_atom": {"HSE06": -0.002, "DD-PBE0": -0.001, "r²SCAN": -0.002, "PBEsol": 0.001}, "spin_in_its_sphere_in_HSE06": {"s": -0.004, "p": -0.004, "d": 0.003}, "isotropic_a_MHz": {"HSE06": -93.9, "DD-PBE0": -91.4, "r²SCAN": -83.2, "PBEsol": -56.3}, "axial_b_MHz": {"HSE06": 2.92, "DD-PBE0": 2.9, "r²SCAN": 2.17, "PBEsol": 2.01}, "principal_values_in_HSE06_MHz": [-99.4, -94.3, -88.1], "quadrupole_coupling_eQVzz/h_MHz": {"HSE06": 235, "DD-PBE0": 234, "r²SCAN": 218, "PBEsol": 216}, "η_in_HSE06": 0.23}, {"nucleus": "¹¹⁵In", "count": 1, "place_Å": "-3.63 -2.41 2.09", "from_the_nearest_atom_with_the_most_spin_Å": 4.84, "neighbours": "6 O at 2.11 to 2.22 Å", "spin_on_each_atom": {"HSE06": 0.0, "DD-PBE0": 0.001, "r²SCAN": 0.001, "PBEsol": 0.003}, "spin_in_its_sphere_in_HSE06": {"s": -0.003, "d": 0.004}, "isotropic_a_MHz": {"HSE06": -72.9, "DD-PBE0": -69.6, "r²SCAN": -84.8, "PBEsol": -52.6}, "axial_b_MHz": {"HSE06": 2.75, "DD-PBE0": 2.82, "r²SCAN": 2.91, "PBEsol": 3.17}, "principal_values_in_HSE06_MHz": [-76.2, -75.0, -67.4], "axis_of_b_in_HSE06": "0.56 0.63 -0.55", "quadrupole_coupling_eQVzz/h_MHz": {"HSE06": -110, "DD-PBE0": -109, "r²SCAN": -102, "PBEsol": -101}, "η_in_HSE06": 0.44}, {"nucleus": "¹¹⁵In", "count": 1, "place_Å": "-1.22 0.56 2.24", "from_the_nearest_atom_with_the_most_spin_Å": 2.61, "neighbours": "5 O at 2.07 to 2.20 Å and 1 S at 2.61 Å", "spin_on_each_atom": {"HSE06": -0.003, "DD-PBE0": -0.003, "r²SCAN": -0.004, "PBEsol": -0.001}, "spin_in_its_sphere_in_HSE06": {"s": -0.003, "p": -0.003, "d": 0.001}, "isotropic_a_MHz": {"HSE06": -73.1, "DD-PBE0": -71.4, "r²SCAN": -69.9, "PBEsol": -52.5}, "axial_b_MHz": {"HSE06": -1.53, "DD-PBE0": -1.49, "r²SCAN": -1.15, "PBEsol": -0.68}, "principal_values_in_HSE06_MHz": [-76.2, -72.3, -70.9], "axis_of_b_in_HSE06": "0.28 0.65 0.70", "quadrupole_coupling_eQVzz/h_MHz": {"HSE06": 160, "DD-PBE0": 159, "r²SCAN": 148, "PBEsol": 150}, "η_in_HSE06": 0.31}, {"nucleus": "¹⁷O", "count": 1, "place_Å": "-2.40 -0.88 1.08", "from_the_nearest_atom_with_the_most_spin_Å": 2.78, "neighbours": "4 In at 2.20 to 2.26 Å", "spin_on_each_atom": {"HSE06": 0.129, "DD-PBE0": 0.129, "r²SCAN": 0.135, "PBEsol": 0.125}, "spin_in_its_sphere_in_HSE06": {"s": 0.003, "p": 0.115}, "isotropic_a_MHz": {"HSE06": -19.9, "DD-PBE0": -19.1, "r²SCAN": -23.4, "PBEsol": -11.2}, "core's_part_of_a_in_HSE06_MHz": 18.9, "axial_b_MHz": {"HSE06": -21.5, "DD-PBE0": -21.4, "r²SCAN": -22.1, "PBEsol": -19.5}, "principal_values_in_HSE06_MHz": [-63.0, 1.64, 1.62], "axis_of_b_in_HSE06": "0.90 0.21 -0.37", "quadrupole_coupling_eQVzz/h_MHz": {"HSE06": -2.0, "DD-PBE0": -1.98, "r²SCAN": -1.99, "PBEsol": -1.81}, "η_in_HSE06": 0.17}, {"nucleus": "¹⁷O", "count": 1, "place_Å": "3.00 -1.03 0.79", "from_the_nearest_atom_with_the_most_spin_Å": 3.26, "neighbours": "4 In at 2.07 to 2.31 Å", "spin_on_each_atom": {"HSE06": 0.056, "DD-PBE0": 0.056, "r²SCAN": 0.057, "PBEsol": 0.056}, "spin_in_its_sphere_in_HSE06": {"s": 0.001, "p": 0.051}, "isotropic_a_MHz": {"HSE06": -5.74, "DD-PBE0": -5.4, "r²SCAN": -7.23, "PBEsol": -3.01}, "core's_part_of_a_in_HSE06_MHz": 8.48, "axial_b_MHz": {"HSE06": -9.66, "DD-PBE0": -9.65, "r²SCAN": -9.54, "PBEsol": -8.87}, "principal_values_in_HSE06_MHz": [-25.1, 4.0, 3.85], "axis_of_b_in_HSE06": "0.87 -0.38 0.30", "quadrupole_coupling_eQVzz/h_MHz": {"HSE06": -1.85, "DD-PBE0": -1.85, "r²SCAN": -1.81, "PBEsol": -1.86}, "η_in_HSE06": 0.5}], "agreement_between_methods": {"about": "Each is against HSE06. The overlap is 1 − Σ|s − s′|/Σ(|s| + |s′|) over all atoms, and is 1 where their spins are the same. The counts and the mean are over the shells above that have a principal value of 5 MHz or more in HSE06, and the mean is of the changes' sizes, in the principal value whose axis lies nearest to that of HSE06's largest. DD-PBE0 has nearly HSE06's share of exact exchange in this host, so their agreement is little test.", "DD-PBE0": {"overlap_of_the_atoms'_spins": 1.0, "shells_with_the_same_sign_of_a": "8 of 8", "same_strongest_shell": true, "mean_change_in_the_largest_principal_value_percent": 2}, "r²SCAN": {"overlap_of_the_atoms'_spins": 0.91, "shells_with_the_same_sign_of_a": "8 of 8", "same_strongest_shell": true, "mean_change_in_the_largest_principal_value_percent": 9}, "PBEsol": {"overlap_of_the_atoms'_spins": 0.86, "shells_with_the_same_sign_of_a": "8 of 8", "same_strongest_shell": true, "mean_change_in_the_largest_principal_value_percent": 31}}, "host_crystal": {"space_group": "Ia-3", "primitive_cell_Å": ["5.0785 5.0785 5.0785", "5.0785 -5.0785 -5.0785", "-5.0785 5.0785 -5.0785"], "supercell_matrix": [[-1, 1, 0], [-1, -1, -2], [-1, -2, -1]], "nearest_image_Å": 14.4}, "run_times": ["a rough start in PBEsol or PBEsol+U, an HSE06 relaxation, and the couplings in HSE06 and then in the three other methods, in VASP (160 atoms): 8,480 s on 32 vCPUs (AMD EPYC)."]}